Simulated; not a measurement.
{"formula": "TlBiS2", "space_group": "R-3m", "property": "an insulator's optical gap, which is its quasiparticle gap less the exciton's binding", "method": {"name": "G₀W₀ with the Wannier–Mott model, starting from the crystal as relaxed in r²SCAN+rVV10", "program": "dft", "as_run": ["Optical gap by G₀W₀, with the Wannier–Mott model in place of the Bethe–Salpeter equation, in the DFT code, from r²SCAN's states on its structure from r²SCAN+rVV10. Spin–orbit coupling, phonons and the ions' screening are left out."], "by_quantity": ["optical gap: G₀W₀ and the Wannier–Mott model, for the lowest exciton, which may be dark or indirect; with the binding by the Wannier–Mott model"], "in_general": "The lowest singlet exciton's binding energy is taken off G₀W₀'s gap from r²SCAN, which copper can make 1 eV too low. Spin–orbit coupling, phonons and the ions' screening are left out. The result missed 45 measured optical gaps above 3 eV by 0.4 eV on average, against HSE06's 0.8. It was 0.3 eV too high in d⁰ and f⁰ oxides under 5 eV, probably partly because our basis is incomplete, and averaged 0.3 too low above 5 eV. The DFT code calculates the quasiparticle levels and solves the equation. Our own scripts extrapolate both in k-points and basis, subtract the binding from the gap, and use the Wannier–Mott formula for an exciton that is too wide.", "caveats": ["No parameter was fitted to measurement, but r²SCAN is G₀W₀'s usual start here because it came nearest to measured gaps in tests, which may have included this crystal."]}, "notes": ["Optical gap by G₀W₀, with the Wannier–Mott model in place of the Bethe–Salpeter equation, in the DFT code, from r²SCAN's states on its structure from r²SCAN+rVV10. Spin–orbit coupling, phonons and the ions' screening are left out."], "values": {"optical_gap_by_G₀W₀_and_the_Wannier–Mott_model_in_eV": "0.92 (with the binding by the Wannier–Mott model)", "energy_of_the_lowest_direct_exciton_by_G₀W₀_and_the_Wannier–Mott_model_in_eV": 0.92, "excess_of_the_least_direct_gap_over_the_band_gap_by_G₀W₀_before_the_exciton_in_eV": 0, "binding_energy_of_the_exciton_that_the_optical_gap_counts_in_eV": "0.01 (by the Wannier–Mott model)", "band_gap_by_G₀W₀_before_the_exciton_in_eV": 0.93, "is_found_to_have_a_dark_or_weak_lowest_exciton_with_no_bright_line_within_0.4_eV_(counted_as_no_if_its_brightness_isn't_calculated)": false}, "structure": {"cell": {"a": 4.095, "c": 22.098}, "sites": [["Tl", "3a", 0, 0, 0], ["Bi", "3b", 0, 0, 0.5], ["S", "6c", 0, 0, 0.2376]], "relaxed_in": "r²SCAN+rVV10", "starting_structure": "a measured one from the Crystallography Open Database"}, "notes_on_the_results": {"notes": ["Band gap by G₀W₀: 0.93 eV, direct, at Γ.", "The bands' curvature at r²SCAN's least direct gap suggests an exciton with a radius of 70 Å, too wide for the equation's k-meshes, so the equation wasn't tried. The Wannier–Mott model stands in, with r²SCAN's masses and an electronic permittivity of 13.00 by perturbation theory. It gives a binding energy of 0.01 eV. The exciton's brightness isn't calculated.", "Optical gap: 0.92 eV, with a numerical error of about 0.06 eV.", "Spin–orbit coupling narrows r²SCAN's gap by 0.54 eV, which isn't included."], "on_the_method": {"caveats": ["The bands' curvature at r²SCAN's least direct gap suggests an exciton with a radius of 70 Å, too wide for the equation's k-meshes, so the equation wasn't tried. The Wannier–Mott model stands in, with r²SCAN's masses and an electronic permittivity of 13.00 by perturbation theory. It gives a binding energy of 0.01 eV."], "uncertainty_of_the_calculation": {"optical gap": "0.06 eV"}}}, "run_times": {"this_calculation": ["G₀W₀@r²SCAN quasiparticle energies with their ground state, 5 runs (4 atoms): from 3 s (4 k-points, 263 bands, 100 eV screening cutoff) to 21 s (4 k-points, 1,971 bands, 400 eV screening cutoff) on 4 vCPUs (AMD EPYC), summing to 45 s.", "G₀W₀@r²SCAN quasiparticle energies with their ground state (4 atoms, 196 k-points, 263 bands, 100 eV screening cutoff): 20 s on 16 vCPUs (Intel Xeon).", "r²SCAN+rVV10 single point with band energies (4 atoms, 256 k-points, bands at 38 k-points): 4 s on 4 vCPUs (AMD EPYC).", "r²SCAN single point, 2 runs (4 atoms): 3 s (100 k-points) and 3 s (392 k-points) on 4 vCPUs (AMD EPYC).", "r²SCAN single point with band energies, 4 runs (4 atoms): from 3 s (256 k-points, bands at 14 k-points) to 5 s (256 k-points, bands at 150 k-points) on 4 vCPUs (AMD EPYC), summing to 15 s.", "r²SCAN DFPT permittivity and Born charges with their ground state (4 atoms, 864 k-points, 864-point k-mesh for the field's response in a reduced basis, 4,840-point k-mesh for the sum of the electric susceptibility): 2.2 min on 16 vCPUs (Intel Xeon).", "r²SCAN+SOC single point with band energies (4 atoms, 196 k-points, with a search for the band edges over many further k-points): 6 s on 16 vCPUs (Intel Xeon).", "r²SCAN+SOC single point with band energies (4 atoms, 196 k-points, bands at 7 k-points): 5 s on 4 vCPUs (AMD EPYC).", "Together these used 48 vCPU-minutes."]}}